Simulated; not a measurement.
{"series": "Ions by the loss of Me from MoMeX2, in the gas", "what_changes": "the ligand X", "about": "These values are gathered from the members' own records, and the series may have further members that aren't given here. A pair of members is compared in the methods that have both. The methods disagree on it if two put it in opposite orders, each by more than any stated margin, and it's otherwise too close to tell if one is within that margin. Signs are counted likewise. A percentage is null where the mean size is within the margin. Agreement between methods doesn't show that they're right.", "quantities": [{"quantity": "the threshold at 0 K of dissociative attachment, with the electron on what is lost, in eV", "methods_and_checks": ["A threshold is the least energy that an electron has to bring for the parts at rest, with no barrier or resonance calculated, and a negative one means that the step gives out energy. Single points in PySCF, in a triple-zeta basis with diffuse functions (quadruple zeta for CCSD(T)), on ωB97X-D3(BJ) structures, with a shared spin–orbit shift and, unless the value is vertical, zero-point energy. A member may never have been made. Each ion has the lowest form that any start reached. Other isomers weren't searched for, and may lie lower. Thresholds of attachment aren't checked against measurements."], "members": [{"member": "e⁻ + MoCp2Me → MoCp2 + CH3⁻ (X = Cp)", "ωB97M-V": 1.74, "PBE0-D3(BJ)": 1.8, "r²SCAN-D4": 1.8, "B2GP-PLYP-D3(BJ)": 1.95}, {"member": "e⁻ + MoMeF2 → MoF2 + CH3⁻ (X = F)", "ωB97M-V": 2.59, "PBE0-D3(BJ)": 2.69, "r²SCAN-D4": 2.64, "B2GP-PLYP-D3(BJ)": 2.66, "CCSD(T)": 2.55}, {"member": "e⁻ + MoMeCl2 → MoCl2 + CH3⁻ (X = Cl)", "ωB97M-V": 2.41, "PBE0-D3(BJ)": 2.53, "r²SCAN-D4": 2.51, "B2GP-PLYP-D3(BJ)": 2.53, "CCSD(T)": 2.4}], "agreement": {"margin": 0.05, "all methods": {"on_each_member's_sign": {"agree": 3, "disagree": 0}, "on_each_pair's_order": {"agree": 3, "disagree": 0}}, "PBE0-D3(BJ) against ωB97M-V": {"on_each_member's_sign": {"agree": 3, "disagree": 0}, "on_each_pair's_order": {"agree": 3, "disagree": 0}, "mean_difference": 0.0933, "mean_absolute_difference_as_percent_of_the_mean_size": 4.2, "mean_absolute_difference_in_changes_between_members_as_percent_of_their_mean_size": 7.1}, "r²SCAN-D4 against ωB97M-V": {"on_each_member's_sign": {"agree": 3, "disagree": 0}, "on_each_pair's_order": {"agree": 3, "disagree": 0}, "mean_difference": 0.07, "mean_absolute_difference_as_percent_of_the_mean_size": 3.1, "mean_absolute_difference_in_changes_between_members_as_percent_of_their_mean_size": 5.9}, "B2GP-PLYP-D3(BJ) against ωB97M-V": {"on_each_member's_sign": {"agree": 3, "disagree": 0}, "on_each_pair's_order": {"agree": 3, "disagree": 0}, "mean_difference": 0.133, "mean_absolute_difference_as_percent_of_the_mean_size": 5.9, "mean_absolute_difference_in_changes_between_members_as_percent_of_their_mean_size": 16.5}, "CCSD(T) against ωB97M-V": {"on_each_member's_sign": {"agree": 2, "disagree": 0}, "on_each_pair's_order": {"agree": 1, "disagree": 0}, "mean_difference": -0.025, "mean_absolute_difference_as_percent_of_the_mean_size": 1.0, "mean_absolute_difference_in_changes_between_members_as_percent_of_their_mean_size": 16.7}}}, {"quantity": "the threshold at 0 K of dissociative ionisation, in eV", "methods_and_checks": ["A threshold is the least energy that an electron has to bring for the parts at rest, with no barrier or resonance calculated, and a negative one means that the step gives out energy. Single points in PySCF, in a triple-zeta basis with diffuse functions (quadruple zeta for CCSD(T)), on ωB97X-D3(BJ) structures, with a shared spin–orbit shift and, unless the value is vertical, zero-point energy. A member may never have been made. Each ion has the lowest form that any start reached. Other isomers weren't searched for, and may lie lower. The check that follows covers only the members that are marked as within it. On 16 measured thresholds of dissociative ionisation (of halomethanes, three hydrides and three carbonyls), ωB97M-V is off by a mean of 0.25 eV (2.1%), which passes the limit of 3% that was set beforehand, as do its trends."], "members": [{"member": "e⁻ + MoCp2Me → MoCp2⁺ + CH3 + 2 e⁻ (X = Cp)", "ωB97M-V": 7.66, "PBE0-D3(BJ)": 7.53, "r²SCAN-D4": 7.51, "B2GP-PLYP-D3(BJ)": 7.81}, {"member": "e⁻ + MoMeF2 → MoF2⁺ + CH3 + 2 e⁻ (X = F)", "ωB97M-V": 11.31, "PBE0-D3(BJ)": 11.39, "r²SCAN-D4": 11.4, "B2GP-PLYP-D3(BJ)": 11.36, "CCSD(T)": 11.45}, {"member": "e⁻ + MoMeCl2 → MoCl2⁺ + CH3 + 2 e⁻ (X = Cl)", "ωB97M-V": 11.15, "PBE0-D3(BJ)": 11.09, "r²SCAN-D4": 10.91, "B2GP-PLYP-D3(BJ)": 11.04, "CCSD(T)": 11.08}], "agreement": {"margin": 0.05, "all methods": {"on_each_member's_sign": {"agree": 3, "disagree": 0}, "on_each_pair's_order": {"agree": 3, "disagree": 0}}, "PBE0-D3(BJ) against ωB97M-V": {"on_each_member's_sign": {"agree": 3, "disagree": 0}, "on_each_pair's_order": {"agree": 3, "disagree": 0}, "mean_difference": -0.0367, "mean_absolute_difference_as_percent_of_the_mean_size": 0.9, "mean_absolute_difference_in_changes_between_members_as_percent_of_their_mean_size": 5.8}, "r²SCAN-D4 against ωB97M-V": {"on_each_member's_sign": {"agree": 3, "disagree": 0}, "on_each_pair's_order": {"agree": 3, "disagree": 0}, "mean_difference": -0.1, "mean_absolute_difference_as_percent_of_the_mean_size": 1.6, "mean_absolute_difference_in_changes_between_members_as_percent_of_their_mean_size": 9.0}, "B2GP-PLYP-D3(BJ) against ωB97M-V": {"on_each_member's_sign": {"agree": 3, "disagree": 0}, "on_each_pair's_order": {"agree": 3, "disagree": 0}, "mean_difference": 0.03, "mean_absolute_difference_as_percent_of_the_mean_size": 1.0, "mean_absolute_difference_in_changes_between_members_as_percent_of_their_mean_size": 7.1}, "CCSD(T) against ωB97M-V": {"on_each_member's_sign": {"agree": 2, "disagree": 0}, "on_each_pair's_order": {"agree": 1, "disagree": 0}, "mean_difference": 0.035, "mean_absolute_difference_as_percent_of_the_mean_size": 0.9, "mean_absolute_difference_in_changes_between_members_as_percent_of_their_mean_size": 131.2}}}, {"quantity": "the threshold at 0 K of dissociative attachment, with the electron on what remains, in eV", "methods_and_checks": ["A threshold is the least energy that an electron has to bring for the parts at rest, with no barrier or resonance calculated, and a negative one means that the step gives out energy. Single points in PySCF, in a triple-zeta basis with diffuse functions (quadruple zeta for CCSD(T)), on ωB97X-D3(BJ) structures, with a shared spin–orbit shift and, unless the value is vertical, zero-point energy. A member may never have been made. Each ion has the lowest form that any start reached. Other isomers weren't searched for, and may lie lower. Thresholds of attachment aren't checked against measurements."], "members": [{"member": "e⁻ + MoCp2Me → MoCp2⁻ + CH3 (X = Cp)", "ωB97M-V": 1.34, "PBE0-D3(BJ)": 1.24, "r²SCAN-D4": 1.17, "B2GP-PLYP-D3(BJ)": 1.14}, {"member": "e⁻ + MoMeF2 → MoF2⁻ + CH3 (X = F)", "note": "The quartet of MoF2⁻ lies too close to its sextet to be sure of its spin.", "ωB97M-V": 1.36, "PBE0-D3(BJ)": 1.23, "r²SCAN-D4": 1.18, "B2GP-PLYP-D3(BJ)": 1.25, "CCSD(T)": 1.18}, {"member": "e⁻ + MoMeCl2 → MoCl2⁻ + CH3 (X = Cl)", "ωB97M-V": 0.11, "PBE0-D3(BJ)": 0.07, "r²SCAN-D4": 0.05, "B2GP-PLYP-D3(BJ)": 0.12, "CCSD(T)": 0.01}], "agreement": {"margin": 0.05, "all methods": {"on_each_member's_sign": {"agree": 2, "disagree": 0, "too_close_to_tell": 1}, "on_each_pair's_order": {"agree": 2, "disagree": 0, "too_close_to_tell": 1}}, "PBE0-D3(BJ) against ωB97M-V": {"on_each_member's_sign": {"agree": 3, "disagree": 0}, "on_each_pair's_order": {"agree": 2, "disagree": 0, "too_close_to_tell": 1}, "mean_difference": -0.09, "mean_absolute_difference_as_percent_of_the_mean_size": 9.6, "mean_absolute_difference_in_changes_between_members_as_percent_of_their_mean_size": 7.2}, "r²SCAN-D4 against ωB97M-V": {"on_each_member's_sign": {"agree": 2, "disagree": 0, "too_close_to_tell": 1}, "on_each_pair's_order": {"agree": 2, "disagree": 0, "too_close_to_tell": 1}, "mean_difference": -0.137, "mean_absolute_difference_as_percent_of_the_mean_size": 14.6, "mean_absolute_difference_in_changes_between_members_as_percent_of_their_mean_size": 9.6}, "B2GP-PLYP-D3(BJ) against ωB97M-V": {"on_each_member's_sign": {"agree": 3, "disagree": 0}, "on_each_pair's_order": {"agree": 2, "disagree": 0, "too_close_to_tell": 1}, "mean_difference": -0.1, "mean_absolute_difference_as_percent_of_the_mean_size": 11.4, "mean_absolute_difference_in_changes_between_members_as_percent_of_their_mean_size": 16.8}, "CCSD(T) against ωB97M-V": {"on_each_member's_sign": {"agree": 1, "disagree": 0, "too_close_to_tell": 1}, "on_each_pair's_order": {"agree": 1, "disagree": 0}, "mean_difference": -0.14, "mean_absolute_difference_as_percent_of_the_mean_size": 19.0, "mean_absolute_difference_in_changes_between_members_as_percent_of_their_mean_size": 6.4}}}]}